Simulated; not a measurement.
{"formula": "C14H9NOS", "space_group": "P2_1", "property": "Bader charges", "method": {"name": "r²SCAN+rVV10, with Bader's analysis of the density", "program": "our DFT code", "known_error": "In our tests on over 100 crystals, our DFT code's and VASP's mean charges of an element differed by 0.01 e in the median, and by about 0.3 e at most, in perchlorates, where our DFT code's match a calculation with all the electrons."}, "notes": ["Sites are numbered by element in the order of the structure's list, and are given only where an element's atoms differ by 0.05 e or more.", "A Bader charge is not an oxidation state: in a salt it's usually smaller, and in an alloy it also counts how the atoms share the space.", "Our own script averages the atoms' charges, and gives any maximum of the density on a bond between two like atoms of a non-metal or metalloid to those atoms.", "The remaining notes are on the crystal's structure and ground state.", "In a crystal of molecules, the gap in r²SCAN+rVV10 was typically 35 to 45% narrower than by G₀W₀ in our tests."], "structure": {"cell": {"a": 7.477, "b": 7.291, "c": 10.582, "beta": 107.21}, "sites": [["C", "2a", 0.015, 0, 0.2234], ["C", "2a", 0.0361, 0.8835, 0.0154], ["C", "2a", 0.066, 0.4098, 0.8967], ["C", "2a", 0.101, 0.52, 0.6847], ["C", "2a", 0.1458, 0.5578, 0.3381], ["C", "2a", 0.1703, 0.6447, 0.4595], ["C", "2a", 0.1982, 0.0655, 0.2531], ["C", "2a", 0.2202, 0.9493, 0.0462], ["C", "2a", 0.2873, 0.5673, 0.2775], ["C", "2a", 0.3015, 0.0417, 0.1652], ["C", "2a", 0.3253, 0.9178, 0.956], ["C", "2a", 0.3328, 0.7447, 0.5186], ["C", "2a", 0.4499, 0.6652, 0.3363], ["C", "2a", 0.4714, 0.7553, 0.4559], ["H", "2a", 0.0241, 0.311, 0.0767], ["H", "2a", 0.0175, 0.4827, 0.2931], ["H", "2a", 0.2087, 0.3605, 0.9189], ["H", "2a", 0.2634, 0.1339, 0.3462], ["H", "2a", 0.2719, 0.4986, 0.1841], ["H", "2a", 0.3488, 0.8147, 0.6117], ["H", "2a", 0.4442, 0.0906, 0.189], ["H", "2a", 0.4048, 0.3377, 0.5016], ["H", "2a", 0.4412, 0.1742, 0.7118], ["O", "2a", 0.2594, 0.4614, 0.711], ["N", "2a", 0.4085, 0.89, 0.8814], ["S", "2a", 0.0125, 0.1365, 0.4665]], "relaxed_in": "r²SCAN+rVV10", "starting_structure": "a measured one from the Crystallography Open Database"}, "values": {"mean_charges_e": {"C": 0.11, "H": 0.09, "O": -1.18, "N": -1.27, "S": 0.11}, "charges_of_unlike_sites_e": {"C1": -0.03, "C2": -0.01, "C3": -0.01, "C4": 0.95, "C5": -0.03, "C6": -0.17, "C7": -0.03, "C8": 0.08, "C9": -0.04, "C10": 0.01, "C11": 0.93, "C12": -0.01, "C13": -0.03, "C14": -0.04, "H1": 0.08, "H2": 0.06, "H3": 0.1, "H4": 0.09, "H5": 0.06, "H6": 0.08, "H7": 0.14, "H8": 0.07, "H9": 0.09}, "mean_basin_volumes_Å3": {"C": 10.5, "H": 6.2, "O": 17.9, "N": 24.8, "S": 24.4}}, "ground_state": {"method": "r²SCAN+rVV10", "program": "our DFT code", "energy_above_hull_meV_per_atom": 245, "magnetic_order": "none"}, "notes_on_the_results": {"notes": ["The basins leave out 2% of the cell, where the density is under 0.001 electrons per bohr³.", "The remaining notes are on the crystal's structure and ground state.", "Its volume ends 8% smaller and its cell's b ends 7% shorter than in the measured structure from which it began. The calculation leaves out thermal and zero-point expansion."]}, "run_times": {"this_property": ["Our DFT code, r²SCAN+rVV10 single point with Bader charges (52 atoms, 72 k-points): 36 s on 16 vCPUs (AMD EPYC)."]}}